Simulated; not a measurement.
{"formula": "HgNiO2", "space_group": "R-3m", "property": "Bader charges", "method": {"name": "r²SCAN+U (U = 2.4 eV on Ni), with Bader's analysis of the density", "program": "our DFT code", "known_error": "In our tests on over 100 crystals, our DFT code's and VASP's mean charges of an element differed by 0.01 e in the median, and by about 0.3 e at most, in perchlorates, where our DFT code's match a calculation with all the electrons."}, "notes": ["A Bader charge is not an oxidation state: in a salt it's usually smaller, and in an alloy it also counts how the atoms share the space.", "Our own script averages the atoms' charges, and gives any maximum of the density on a bond between two like atoms of a non-metal or metalloid to those atoms.", "The values leave out spin–orbit coupling.", "The remaining notes are on the crystal's structure and ground state.", "In our tests on oxides of divalent Mn or Ni, the gap in r²SCAN with a U was mostly too narrow, by up to 1.8 eV.", "r²SCAN+U can choose the wrong magnetic order, or give one to a crystal that really has none."], "caution": "The crystal's structure or ground state is in some doubt; see the notes after the results.", "values": {"mean_charges_e": {"Hg": 0.79, "Ni": 1.35, "O": -1.07}, "mean_basin_volumes_Å3": {"Hg": 19.7, "Ni": 9.0, "O": 11.5}}, "structure": {"cell": {"a": 3.157, "c": 17.986}, "sites": [["Hg", "3a", 0, 0, 0], ["Ni", "3b", 0, 0, 0.5], ["O", "6c", 0, 0, 0.1107]], "relaxed_in": "r²SCAN+U (U = 2.4 eV on Ni)", "starting_structure": "a calculated one from the Materials Project"}, "ground_state": {"method": "r²SCAN+U", "program": "our DFT code", "energy_above_hull_meV_per_atom": 12, "magnetic_order": "antiferromagnetic"}, "notes_on_the_results": {"notes": ["The remaining notes are on the crystal's structure and ground state.", "In its magnetic order, a distortion strains the crystal by up to 0.8% and shifts atoms by up to 0.02 Å, which is averaged out in the structure that is given."]}, "run_times": {"this_property": ["Our DFT code, r²SCAN+U single point with Bader charges (16 atoms, 216 k-points, spin-polarised): 55 s on 16 vCPUs (Intel Xeon)."]}}